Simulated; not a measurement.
{"material": "ZrO2 with Y on 12.5% of the cation sites and compensating vacancies on 3.12% of the O sites, as a (111) film at 0% biaxial strain", "series": ["ZrO2 with 2n Y on cation sites and n anion vacancies, in a cell of 32 formula units, as a (111) film at 0% strain: the number n changes", "Fluorite oxides with 4 Y on cation sites and 2 anion vacancies, in a cell of 32 formula units, as a (111) film at 0% strain: the host changes", "ZrO2 with 4 X on cation sites and 2 anion vacancies, in a cell of 32 formula units, as a (111) film at 0% strain: the element X changes", "ZrO2 with 4 Y on cation sites and 2 anion vacancies, in a cell of 32 formula units, as a (111) film: the strain changes"], "method": "Plane-wave PAW DFT in our DFT code, with static nuclei, in a neutral periodic cell of 32 formula units, Zr28Y4O62. Structures were searched with the learned potential PET-MAD, which also proposed the steps, and relaxed on r²SCAN+rVV10's forces at the k-point (¼, ¼, ¼). Values in r²SCAN, PBEsol and LDA are each relaxed again in that functional, on its own lattice, and HSE06's are single points on the r²SCAN+rVV10 structures. Energies, gaps and charges are taken on four k-points that include Γ, after a search for lower electronic states, which also tries spin in the main method, and in the others if the gap is narrow. A gap is between the last filled and the first empty level there, a defect's included. The smooth cutoff is centred at 570 eV, or 510 eV in HSE06. The film is a bulk cell with no surfaces, whose plane is held at this strain from the same composition's stress-free polar phase (positive is tensile). It can stretch and shear out of that plane. The polar phase's long axis is a, its polar and spacer layers alternate along b, and its polar axis is c. Space groups are those of the pure oxides. The starting state was tested for a plateau by relaxing its atoms further, towards 0.001 eV/Å, and then its cell if they moved, and any fall of over 0.5 meV per formula unit was kept. The reversed states and any minimum on a route weren't tested so. The cations are in one fixed quasi-random arrangement. Coordinations are Hoppe's effective ones, with their weighted bond lengths. The dopants' and vacancies' sites aren't searched again in the reversed state, so it can differ in energy. Uniform reversal is a climbing elastic band on which the rows of anions along c are held in step, as is the ions' net shift along a and b. The atoms are otherwise free. A barrier is its top over the starting state. That top wasn't tested for a second unstable direction, so a lower way may lie beside it. The polarisation is half the charge that a reversal moves along c, by Berry phases. Those phases, and the images' and the reversed state's energies, are at (¼, ¼, ¼). The steepest slope is the field along c at which the band's own path would run downhill throughout. Nothing is relaxed in a field, so it only estimates the intrinsic coercive field. Real films switch by nuclei and moving walls, at lower fields.", "known_errors": ["The checks against measurements give mean differences, for r²SCAN+rVV10 unless another method is named. Our marks were set beforehand. A value's is in brackets, and changes between compositions or stresses have to be within 50% of their size, with 80% going the right way.", "The polarisation by the tetragonal route, against spontaneous ones inferred from Y-doped HfO2 films: 12% off on 3 values (mark 20%). This met our marks.", "That polarisation, against √3 times the remanent one of (111) HfO2 films with Ce, Y or Zr: 2.1 times as large on 5 values (mark 20%); the changes are 46% off; 2 of 2 go the right way. This missed our marks. A remanent value counts only the part of a film that is polar and switches.", "The steepest slope of a uniform reversal's energy against its polarisation, on the route where it's least, against the coercive fields along c of (111) HfO2 films with Ce, Y or Zr: 7.7 times as large on 5 values (mark 50%). This missed our marks. Films switch by nuclei and moving walls.", "Barriers have no measured values. Other dopants weren't checked, nor the effects of vacancies or strain.", "VASP's r²SCAN+rVV10 differs by 4% on 22 barriers (of 74 meV per formula unit on average).", "In undoped crystals, on 24 barriers (of 106 meV per formula unit on average), the differences from the RPA are 5% for r²SCAN+rVV10, 7% for r²SCAN, 5% for PBEsol, 9% for LDA and 12% for HSE06.", "The free path is searched twice, the second time harder, and the lower sound one is kept. ", "Our DFT code warns that the Berry phases' mesh is coarse, but 2×2×4 k-points changed 15 polarisations by 0.3% at most.", "Another quasi-random arrangement of the dopants changed 48 uniform barriers by 11% on average, and 37 meV per formula unit at most."], "doubts": ["Some of these results are doubtful; see the notes after them."], "starting_state": {"r²SCAN+rVV10": {"a_b_c_A": [5.28, 5.106, 5.16], "angles_deg": [89.9, 90.0, 90.0], "volume_per_cation_site_A3": 34.78, "by_element": {"Y": {"coordination": 6.8, "bond_A": 2.298, "bader_charge_e": 2.26}, "Zr": {"coordination": 6.5, "bond_A": 2.138, "bader_charge_e": 2.68}, "O": {"coordination": 3.3, "bond_A": 2.15, "bader_charge_e": -1.35}}, "mean_anion_shifts_from_fluorite_A": {"tetragonal_along_a": 0.312, "polar_along_c": 0.241, "antipolar_along_c": 0.234}, "mean_stress_in_the_plane_GPa": 0.6}, "gap_eV": {"r²SCAN+rVV10": 3.87, "HSE06": 4.96}}, "uniform_reversal": {"by the tetragonal structure": {"motion": "The threefold oxygens go back through their fluorite sites, and the same layers end polar.", "no_band_to_a_reversed_state": "In r²SCAN+rVV10 the reversed state relaxed to a structure nearer to the tetragonal phase. It ended 0.20 Å rms from the pure tetragonal phase, with 0 atoms over 0.7 Å from its sites, and 11% of the way to the polar phase.", "barrier_to_the_tetragonal_phase_meV_per_formula_unit": {"r²SCAN+rVV10": 5.4, "HSE06": 6.9}, "r²SCAN+rVV10": {"tetragonal_minimum": "yes", "anions'_mean_travel_against_the_cations_A": 0.226, "effective_charge_of_an_anion_over_that_travel_e": -1.99, "images": {"charge_switched_uC_per_cm2": [0.0, 5.3, 11.5, 17.6, 24.9, 32.8, 40.2], "energy_meV_per_formula_unit": [0.0, 2.5, 5.3, 2.2, -9.3, -24.2, -31.1], "largest_force_left_eV_per_A": 0.03}}, "top": {"r²SCAN+rVV10": {"a_b_c_A": [5.257, 5.115, 5.155], "angles_deg": [89.8, 90.3, 90.1], "volume_per_cation_site_A3": 34.65, "by_element": {"Y": {"coordination": 7.0, "bond_A": 2.304, "bader_charge_e": 2.26}, "Zr": {"coordination": 6.4, "bond_A": 2.136, "bader_charge_e": 2.68}, "O": {"coordination": 3.3, "bond_A": 2.151, "bader_charge_e": -1.36}}, "mean_anion_shifts_from_fluorite_A": {"tetragonal_along_a": 0.274, "polar_along_c": 0.169, "antipolar_along_c": 0.148}, "mean_stress_in_the_plane_GPa": 0.6}, "gap_eV": {"r²SCAN+rVV10": 4.07, "HSE06": 5.16}}}, "with the layers changing roles": {"motion": "The spacer layers turn polar as the polar ones turn into spacers. Halfway is the Pbcn structure, or the tetragonal one where the antipolar shift vanishes.", "no_band_to_a_reversed_state": "In r²SCAN+rVV10 the reversed state relaxed to a structure nearer to the tetragonal phase. It ended 0.19 Å rms from the pure tetragonal phase, with 0 atoms over 0.7 Å from its sites, and 11% of the way to the polar phase."}, "across the cation planes": {"motion": "The threefold oxygens go on through a plane of cations, by the Pbcm structure. That moves charge the opposite way to the other two routes.", "no_band_to_a_reversed_state": "In r²SCAN+rVV10 the reversed state relaxed to a structure nearer to the tetragonal phase. It ended 0.18 Å rms from the pure tetragonal phase, with 0 atoms over 0.7 Å from its sites, and 13% of the way to the monoclinic phase."}}, "notes_on_the_results": {"doubts": ["Of two searches for the stress-free polar phase, before any neutral vacancy was added, the less distorted cell was kept, which lay 15% of the way to another phase or variant. The other, at 28%, was 20 meV per formula unit lower in r²SCAN+rVV10."]}, "run_times": ["tighter r²SCAN+rVV10 relaxations of the phases in our DFT code, 6 runs (94 atoms): 44 to 101 s each on 8 vCPUs (AMD EPYC 9755, Intel Xeon).", "one route's r²SCAN+rVV10 relaxations and elastic bands in our DFT code, with starts and steps from PET-MAD, 3 runs (94 atoms): 245 to 794 s each on 8 vCPUs (AMD EPYC 9755).", "r²SCAN+rVV10 single points in our DFT code, with a search for lower electronic states and Bader charges (94 atoms): 1,162 s on 8 vCPUs (Intel Xeon).", "the phases, bands and saddle relaxed again in r²SCAN, in our DFT code, with steps from PET-MAD, 2 runs (94 atoms): 67 to 249 s each on 8 vCPUs (AMD EPYC, AMD EPYC 9755).", "tighter r²SCAN relaxations of the phases in our DFT code, 2 runs (94 atoms): 67 to 194 s each on 8 vCPUs (AMD EPYC, AMD EPYC 9755).", "r²SCAN single points in our DFT code, with a search for lower electronic states (94 atoms): 385 s on 8 vCPUs (Intel Xeon).", "the phases, bands and saddle relaxed again in PBEsol, in our DFT code, with steps from PET-MAD, 2 runs (94 atoms): 148 to 175 s each on 8 vCPUs (AMD EPYC 9755, Intel Xeon).", "tighter PBEsol relaxations of the phases in our DFT code, 2 runs (94 atoms): 42 to 163 s each on 8 vCPUs (AMD EPYC 9755, Intel Xeon).", "PBEsol single points in our DFT code, with a search for lower electronic states (94 atoms): 74 s on 8 vCPUs (AMD EPYC).", "the phases, bands and saddle relaxed again in LDA, in our DFT code, with steps from PET-MAD, 2 runs (94 atoms): 163 to 314 s each on 8 vCPUs (AMD EPYC 9755, Intel Xeon).", "tighter LDA relaxations of the phases in our DFT code, 2 runs (94 atoms): 41 to 158 s each on 8 vCPUs (AMD EPYC, AMD EPYC 9755).", "LDA single points in our DFT code, with a search for lower electronic states (94 atoms): 50 s on 8 vCPUs (AMD EPYC).", "HSE06 single points in our DFT code, with a search for lower electronic states, 2 runs (94 atoms): 36 to 44 s each on one H100.", "r²SCAN+rVV10 single points in our DFT code, with a search for lower electronic states and Berry phases (94 atoms): 306 s on 8 vCPUs (AMD EPYC 9755)."]}